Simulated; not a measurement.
{"material": "amorphous Ti₀.₈Si₀.₂O₂ on GaN", "family": "amorphous insulators on GaN and silicon carbide", "design": {"channel": "GaN", "host": "Ti", "guest": "Si", "share": 0.2, "nitrogen": 0}, "what": "one periodic stack of amorphous Ti₀.₈Si₀.₂O₂ and GaN(0001), with two interfaces", "formula": "Ga120Ti28H18N120O79Si7", "method": "Quenched from the melt with the learned potential PET-MAD, and partly relaxed in r²SCAN with the channel's inner planes held. The barriers use this stack's line-up, HSE06 edges for the channel, and dielectric-dependent PBE0 edges for the vibrating glass. The channel is two mirrored halves, whose backs are capped with hydrogen and face each other across a gap.", "check_against_measurements": {"summary": "Barriers for holes were compared with 18 photoemission values from three groups, mostly of simple oxides on GaN. A change of insulator within one group's values was 0.63 eV off, against 1.03 eV for predicting no change, but among the metal oxides alone it was hardly better than predicting no change. Barriers for electrons failed the same check (1.6 eV off, no better than no change), and oxynitrides, the interface's own dipole and the other properties are unchecked.", "properties": {"barrier for holes": {"bar": "missed, with an error in a change of 0.63 eV, where 0.5 was allowed and predicting no change gives 1.03", "least_change_taken_as_resolved": "0.65 eV"}}, "failed": {"barrier for electrons": "an error in a change of 1.63 eV, against a bar of 0.50 and 1.60 for predicting no change"}}, "caveats": ["The hybrid's gaps of these glasses can miss those of real films by about 2 eV either way. Silica's is 9.9 eV against a measured 8.9 (Afanas'ev and Stesmans, 2000), and MgO's barriers on GaN are 2.3 eV for holes and 0.1 for electrons, against a measured 1.2 and 2.8 (Supardan and colleagues, 2019)."], "caution": "Some of these results are doubtful; see the notes after them.", "against_photoemission": "This very pair wasn't compared. In the check's TiO₂ on GaN, the insulator's conduction edge over the channel's valence edge is 0.53 eV above one group's measured value, and the barrier for holes is 0.34 eV above one group's measured value. This design may miss by another amount.", "quench_ps": 14.1, "barriers_ev": {"electrons": 1.007, "holes": 1.092}, "r2scan_gap_at_one_k_point_ev": 2.042, "largest_force_left_ev_angstrom": 0.112, "structure_from_learned_potential": {"lattice_angstrom": [[9.567, 5.524, 0.0], [-9.567, 5.524, 0.0], [0.0, 0.0, 46.473]], "sites_fractional": [["Ga", 0.0026, 0.4997, 0.6032], ["Ga", 0.1696, 0.8324, 0.6029], ["Ga", 0.0074, 0.0001, 0.6035], ["Ga", 0.1696, 0.3345, 0.6019], ["Ga", 0.3347, 0.6683, 0.6034], ["Ga", 0.3376, 0.1672, 0.6044], ["Ga", 0.5029, 0.5008, 0.603], ["Ga", 0.6724, 0.833, 0.6067], ["Ga", 0.5104, 0.0063, 0.6053], ["Ga", 0.672, 0.3385, 0.6027], ["Ga", 0.8392, 0.6708, 0.6041], ["Ga", 0.8412, 0.1694, 0.6051], ["N", 0.169, 0.6663, 0.5891], ["N", 0.3395, 0.9995, 0.5909], ["N", 0.1727, 0.169, 0.59], ["N", 0.3361, 0.5025, 0.5893], ["N", 0.5061, 0.8363, 0.5921], ["N", 0.5026, 0.3349, 0.5895], ["N", 0.6703, 0.6683, 0.5907], ["N", 0.8377, 0.0003, 0.5915], ["N", 0.6755, 0.171, 0.5902], ["N", 0.8383, 0.5042, 0.5901], ["N", 0.0051, 0.8341, 0.5886], ["N", 0.0021, 0.3332, 0.5895], ["Ga", 0.1669, 0.6666, 0.5476], ["Ga", 0.3343, 0.9998, 0.5485], ["Ga", 0.1677, 0.1667, 0.5479], ["Ga", 0.3337, 0.5005, 0.5476], ["Ga", 0.5013, 0.8341, 0.5489], ["Ga", 0.5, 0.3334, 0.5478], ["Ga", 0.6674, 0.6674, 0.5485], ["Ga", 0.8337, 0.9999, 0.5488], ["Ga", 0.668, 0.1671, 0.5482], ["Ga", 0.8342, 0.5011, 0.548], ["Ga", 0.0006, 0.8332, 0.5475], ["Ga", 0.9996, 0.333, 0.5477], ["N", 0.0, 0.5, 0.5341], ["N", 0.1667, 0.8333, 0.5341], ["N", 0.0, 0.0, 0.5341], ["N", 0.1667, 0.3333, 0.5341], ["N", 0.3333, 0.6667, 0.5341], ["N", 0.3333, 0.1667, 0.5341], ["N", 0.5, 0.5, 0.5341], ["N", 0.6667, 0.8333, 0.5341], ["N", 0.5, 0.0, 0.5341], ["N", 0.6667, 0.3333, 0.5341], ["N", 0.8333, 0.6667, 0.5341], ["N", 0.8333, 0.1667, 0.5341], ["Ga", 0.0, 0.5, 0.492], ["Ga", 0.1667, 0.8333, 0.492], ["Ga", 0.0, 0.0, 0.492], ["Ga", 0.1667, 0.3333, 0.492], ["Ga", 0.3333, 0.6667, 0.492], ["Ga", 0.3333, 0.1667, 0.492], ["Ga", 0.5, 0.5, 0.492], ["Ga", 0.6667, 0.8333, 0.492], ["Ga", 0.5, 0.0, 0.492], ["Ga", 0.6667, 0.3333, 0.492], ["Ga", 0.8333, 0.6667, 0.492], ["Ga", 0.8333, 0.1667, 0.492], ["N", 0.1667, 0.6667, 0.4782], ["N", 0.3333, 1.0, 0.4782], ["N", 0.1667, 0.1667, 0.4782], ["N", 0.3333, 0.5, 0.4782], ["N", 0.5, 0.8333, 0.4782], ["N", 0.5, 0.3333, 0.4782], ["N", 0.6667, 0.6667, 0.4782], ["N", 0.8333, 1.0, 0.4782], ["N", 0.6667, 0.1667, 0.4782], ["N", 0.8333, 0.5, 0.4782], ["N", 0.0, 0.8333, 0.4782], ["N", 1.0, 0.3333, 0.4782], ["Ga", 0.1667, 0.6667, 0.4361], ["Ga", 0.3333, 1.0, 0.4361], ["Ga", 0.1667, 0.1667, 0.4361], ["Ga", 0.3333, 0.5, 0.4361], ["Ga", 0.5, 0.8333, 0.4361], ["Ga", 0.5, 0.3333, 0.4361], ["Ga", 0.6667, 0.6667, 0.4361], ["Ga", 0.8333, 1.0, 0.4361], ["Ga", 0.6667, 0.1667, 0.4361], ["Ga", 0.8333, 0.5, 0.4361], ["Ga", 0.0, 0.8333, 0.4361], ["Ga", 1.0, 0.3333, 0.4361], ["N", 0.0, 0.5, 0.4223], ["N", 0.1667, 0.8333, 0.4223], ["N", 0.0, 0.0, 0.4223], ["N", 0.1667, 0.3333, 0.4223], ["N", 0.3333, 0.6667, 0.4223], ["N", 0.3333, 0.1667, 0.4223], ["N", 0.5, 0.5, 0.4223], ["N", 0.6667, 0.8333, 0.4223], ["N", 0.5, 0.0, 0.4223], ["N", 0.6667, 0.3333, 0.4223], ["N", 0.8333, 0.6667, 0.4223], ["N", 0.8333, 0.1667, 0.4223], ["Ga", 0.0, 0.5, 0.3802], ["Ga", 0.1667, 0.8333, 0.3802], ["Ga", 0.0, 0.0, 0.3802], ["Ga", 0.1667, 0.3333, 0.3802], ["Ga", 0.3333, 0.6667, 0.3802], ["Ga", 0.3333, 0.1667, 0.3802], ["Ga", 0.5, 0.5, 0.3802], ["Ga", 0.6667, 0.8333, 0.3802], ["Ga", 0.5, 0.0, 0.3802], ["Ga", 0.6667, 0.3333, 0.3802], ["Ga", 0.8333, 0.6667, 0.3802], ["Ga", 0.8333, 0.1667, 0.3802], ["N", 0.1667, 0.6667, 0.3664], ["N", 0.3333, 1.0, 0.3664], ["N", 0.1667, 0.1667, 0.3664], ["N", 0.3333, 0.5, 0.3664], ["N", 0.5, 0.8333, 0.3664], ["N", 0.5, 0.3333, 0.3664], ["N", 0.6667, 0.6667, 0.3664], ["N", 0.8333, 1.0, 0.3664], ["N", 0.6667, 0.1667, 0.3664], ["N", 0.8333, 0.5, 0.3664], ["N", 0.0, 0.8333, 0.3664], ["N", 1.0, 0.3333, 0.3664], ["H", 0.3333, 1.0, 0.3445], ["H", 0.1667, 0.1667, 0.3445], ["H", 0.3333, 0.5, 0.3445], ["H", 0.5, 0.8333, 0.3445], ["H", 0.6667, 0.6667, 0.3445], ["H", 0.6667, 0.1667, 0.3445], ["H", 0.8333, 0.5, 0.3445], ["H", 0.0, 0.8333, 0.3445], ["H", 1.0, 0.3333, 0.3445], ["Ga", 0.9959, 0.4965, 0.003], ["Ga", 0.1639, 0.8342, 0.0008], ["Ga", 0.0058, 0.0009, 0.9988], ["Ga", 0.1723, 0.3332, 0.9986], ["Ga", 0.3331, 0.6664, 0.0024], ["Ga", 0.3307, 0.1655, 0.001], ["Ga", 0.4972, 0.5013, 0.0001], ["Ga", 0.6611, 0.8354, 0.9988], ["Ga", 0.5013, 0.003, 0.0009], ["Ga", 0.6614, 0.3323, 0.0038], ["Ga", 0.8289, 0.665, 0.0005], ["Ga", 0.8366, 0.1695, 0.0], ["N", 0.1633, 0.667, 0.014], ["N", 0.3312, 0.997, 0.0143], ["N", 0.1659, 0.1659, 0.0145], ["N", 0.3324, 0.5005, 0.0148], ["N", 0.4979, 0.8355, 0.0147], ["N", 0.4953, 0.3351, 0.0148], ["N", 0.665, 0.6701, 0.0132], ["N", 0.8346, 0.9985, 0.0118], ["N", 0.6698, 0.1686, 0.0149], ["N", 0.8307, 0.5, 0.015], ["N", 0.9962, 0.8303, 0.0138], ["N", 0.0057, 0.3347, 0.0139], ["Ga", 0.1666, 0.6673, 0.0562], ["Ga", 0.3332, 0.9995, 0.0561], ["Ga", 0.1664, 0.1667, 0.0559], ["Ga", 0.3329, 0.4992, 0.0561], ["Ga", 0.5003, 0.8338, 0.0562], ["Ga", 0.4986, 0.3338, 0.0564], ["Ga", 0.6662, 0.6673, 0.0555], ["Ga", 0.8337, 0.9993, 0.0549], ["Ga", 0.6675, 0.1665, 0.0565], ["Ga", 0.8333, 0.5007, 0.0567], ["Ga", 0.9995, 0.8332, 0.0558], ["Ga", 0.0016, 0.3331, 0.0559], ["N", 0.0, 0.5, 0.0697], ["N", 0.1667, 0.8333, 0.0697], ["N", 0.0, 0.0, 0.0697], ["N", 0.1667, 0.3333, 0.0697], ["N", 0.3333, 0.6667, 0.0697], ["N", 0.3333, 0.1667, 0.0697], ["N", 0.5, 0.5, 0.0697], ["N", 0.6667, 0.8333, 0.0697], ["N", 0.5, 0.0, 0.0697], ["N", 0.6667, 0.3333, 0.0697], ["N", 0.8333, 0.6667, 0.0697], ["N", 0.8333, 0.1667, 0.0697], ["Ga", 0.0, 0.5, 0.1118], ["Ga", 0.1667, 0.8333, 0.1118], ["Ga", 0.0, 0.0, 0.1118], ["Ga", 0.1667, 0.3333, 0.1118], ["Ga", 0.3333, 0.6667, 0.1118], ["Ga", 0.3333, 0.1667, 0.1118], ["Ga", 0.5, 0.5, 0.1118], ["Ga", 0.6667, 0.8333, 0.1118], ["Ga", 0.5, 0.0, 0.1118], ["Ga", 0.6667, 0.3333, 0.1118], ["Ga", 0.8333, 0.6667, 0.1118], ["Ga", 0.8333, 0.1667, 0.1118], ["N", 0.1667, 0.6667, 0.1255], ["N", 0.3333, 1.0, 0.1255], ["N", 0.1667, 0.1667, 0.1255], ["N", 0.3333, 0.5, 0.1255], ["N", 0.5, 0.8333, 0.1255], ["N", 0.5, 0.3333, 0.1255], ["N", 0.6667, 0.6667, 0.1255], ["N", 0.8333, 1.0, 0.1255], ["N", 0.6667, 0.1667, 0.1255], ["N", 0.8333, 0.5, 0.1255], ["N", 0.0, 0.8333, 0.1255], ["N", 1.0, 0.3333, 0.1255], ["Ga", 0.1667, 0.6667, 0.1677], ["Ga", 0.3333, 1.0, 0.1677], ["Ga", 0.1667, 0.1667, 0.1677], ["Ga", 0.3333, 0.5, 0.1677], ["Ga", 0.5, 0.8333, 0.1677], ["Ga", 0.5, 0.3333, 0.1677], ["Ga", 0.6667, 0.6667, 0.1677], ["Ga", 0.8333, 1.0, 0.1677], ["Ga", 0.6667, 0.1667, 0.1677], ["Ga", 0.8333, 0.5, 0.1677], ["Ga", 0.0, 0.8333, 0.1677], ["Ga", 1.0, 0.3333, 0.1677], ["N", 0.0, 0.5, 0.1814], ["N", 0.1667, 0.8333, 0.1814], ["N", 0.0, 0.0, 0.1814], ["N", 0.1667, 0.3333, 0.1814], ["N", 0.3333, 0.6667, 0.1814], ["N", 0.3333, 0.1667, 0.1814], ["N", 0.5, 0.5, 0.1814], ["N", 0.6667, 0.8333, 0.1814], ["N", 0.5, 0.0, 0.1814], ["N", 0.6667, 0.3333, 0.1814], ["N", 0.8333, 0.6667, 0.1814], ["N", 0.8333, 0.1667, 0.1814], ["Ga", 0.0, 0.5, 0.2235], ["Ga", 0.1667, 0.8333, 0.2235], ["Ga", 0.0, 0.0, 0.2235], ["Ga", 0.1667, 0.3333, 0.2235], ["Ga", 0.3333, 0.6667, 0.2235], ["Ga", 0.3333, 0.1667, 0.2235], ["Ga", 0.5, 0.5, 0.2235], ["Ga", 0.6667, 0.8333, 0.2235], ["Ga", 0.5, 0.0, 0.2235], ["Ga", 0.6667, 0.3333, 0.2235], ["Ga", 0.8333, 0.6667, 0.2235], ["Ga", 0.8333, 0.1667, 0.2235], ["N", 0.1667, 0.6667, 0.2373], ["N", 0.3333, 1.0, 0.2373], ["N", 0.1667, 0.1667, 0.2373], ["N", 0.3333, 0.5, 0.2373], ["N", 0.5, 0.8333, 0.2373], ["N", 0.5, 0.3333, 0.2373], ["N", 0.6667, 0.6667, 0.2373], ["N", 0.8333, 1.0, 0.2373], ["N", 0.6667, 0.1667, 0.2373], ["N", 0.8333, 0.5, 0.2373], ["N", 0.0, 0.8333, 0.2373], ["N", 1.0, 0.3333, 0.2373], ["H", 0.3333, 1.0, 0.2593], ["H", 0.1667, 0.1667, 0.2593], ["H", 0.3333, 0.5, 0.2593], ["H", 0.5, 0.8333, 0.2593], ["H", 0.6667, 0.6667, 0.2593], ["H", 0.6667, 0.1667, 0.2593], ["H", 0.8333, 0.5, 0.2593], ["H", 0.0, 0.8333, 0.2593], ["H", 1.0, 0.3333, 0.2593], ["Ti", 0.3289, 0.3586, 0.9297], ["O", 0.4511, 0.7912, 0.7415], ["O", 0.9032, 0.8864, 0.6911], ["O", 0.6798, 0.6153, 0.6889], ["Ti", 0.5198, 0.6654, 0.936], ["O", 0.4741, 0.5022, 0.6421], ["O", 0.541, 0.503, 0.7394], ["O", 0.9752, 0.2886, 0.7634], ["Ti", 0.5744, 0.954, 0.9312], ["Ti", 0.5288, 0.213, 0.6614], ["Ti", 0.3498, 0.502, 0.8326], ["O", 0.1936, 0.0439, 0.7428], ["O", 0.7005, 0.7898, 0.7303], ["Si", 0.9493, 0.0387, 0.8364], ["Ti", 0.2523, 0.9068, 0.7195], ["O", 0.3433, 0.0996, 0.8554], ["O", 0.8606, 0.6352, 0.7347], ["O", 0.8777, 0.1964, 0.9624], ["Ti", 0.7045, 0.0906, 0.6722], ["O", 0.2281, 0.4846, 0.805], ["O", 0.6985, 0.9083, 0.7802], ["O", 0.7486, 0.0466, 0.917], ["O", 0.7586, 0.6941, 0.7842], ["O", 0.4723, 0.316, 0.9205], ["Ti", 0.321, 0.6578, 0.8846], ["O", 0.2823, 0.1157, 0.7999], ["O", 0.2074, 0.2503, 0.9019], ["O", 0.4962, 0.5274, 0.961], ["O", 0.8661, 0.1758, 0.6459], ["O", 0.541, 0.0384, 0.9622], ["O", 0.6818, 0.7004, 0.9186], ["O", 0.3681, 0.5301, 0.9138], ["Ti", 0.3369, 0.6585, 0.7147], ["O", 0.4258, 0.0219, 0.7324], ["O", 0.3083, 0.3143, 0.8381], ["O", 0.74, 0.1002, 0.7466], ["O", 0.0118, 0.492, 0.643], ["O", 0.9956, 0.298, 0.9119], ["O", 0.1543, 0.6185, 0.9112], ["Ti", 0.0939, 0.2908, 0.8815], ["O", 0.5114, 0.3055, 0.6966], ["Ti", 0.7154, 0.6469, 0.7463], ["Ti", 0.0516, 0.0329, 0.7121], ["Ti", 0.8588, 0.3039, 0.7334], ["O", 0.6727, 0.9464, 0.6967], ["O", 0.6539, 0.3468, 0.9642], ["O", 0.2211, 0.9861, 0.9141], ["Ti", 0.6854, 0.7718, 0.8066], ["O", 0.0967, 0.0414, 0.8404], ["O", 0.3074, 0.6497, 0.6433], ["O", 0.2248, 0.273, 0.7678], ["Ti", 0.1713, 0.4002, 0.7699], ["O", 0.4685, 0.6486, 0.6921], ["O", 0.7126, 0.3228, 0.7431], ["Ti", 0.0315, 0.3031, 0.6723], ["O", 0.7631, 0.2865, 0.9238], ["O", 0.3113, 0.6556, 0.9629], ["O", 0.4647, 0.7864, 0.9138], ["Ti", 0.5389, 0.2143, 0.7285], ["O", 0.3708, 0.1619, 0.6429], ["Si", 0.9981, 0.636, 0.7237], ["Ti", 0.0121, 0.8393, 0.6614], ["O", 0.4444, 0.2439, 0.7568], ["O", 0.1494, 0.8148, 0.9587], ["O", 0.6843, 0.8381, 0.6467], ["O", 0.0724, 0.0027, 0.9624], ["O", 0.3268, 0.3902, 0.6908], ["O", 0.0162, 0.6652, 0.6892], ["O", 0.6105, 0.1546, 0.6932], ["Ti", 0.3351, 0.9869, 0.8849], ["O", 0.9559, 0.1436, 0.8618], ["O", 0.1517, 0.7965, 0.6428], ["O", 0.9606, 0.8229, 0.9208], ["O", 0.8112, 0.8821, 0.8355], ["O", 0.1668, 0.3427, 0.6422], ["O", 0.2545, 0.5265, 0.7431], ["Ti", 0.5082, 0.4745, 0.7011], ["O", 0.6111, 0.833, 0.96], ["O", 0.5194, 0.6124, 0.8136], ["O", 0.1601, 0.959, 0.6934], ["O", 0.9513, 0.024, 0.7452], ["Si", 0.1034, 0.9171, 0.9386], ["O", 0.3058, 0.8196, 0.8752], ["Ti", 0.1608, 0.6498, 0.9464], ["O", 0.3703, 0.1478, 0.9638], ["Si", 0.8137, 0.6862, 0.927], ["O", 0.87, 0.2551, 0.6957], ["O", 0.8167, 0.6372, 0.9609], ["O", 0.1613, 0.4938, 0.6861], ["Si", 0.8521, 0.204, 0.9287], ["O", 0.5618, 0.0541, 0.6446], ["Ti", 0.3301, 0.4971, 0.6604], ["Ti", 0.1407, 0.6396, 0.6631], ["O", 0.81, 0.5507, 0.9119], ["O", 0.9847, 0.5076, 0.9619], ["Ti", 0.8768, 0.0867, 0.7705], ["O", 0.668, 0.3452, 0.6422], ["O", 0.0646, 0.1847, 0.6943], ["O", 0.1299, 0.7602, 0.7414], ["O", 0.2236, 0.3246, 0.9617], ["Si", 0.2833, 0.1641, 0.7668], ["Ti", 0.8126, 0.4496, 0.9417], ["Ti", 0.507, 0.1966, 0.9389], ["O", 0.8641, 0.7066, 0.6428], ["Si", 0.2614, 0.1483, 0.833], ["O", 0.2866, 0.7756, 0.6967], ["Ti", 0.704, 0.7884, 0.6824], ["Ti", 0.6318, 0.9068, 0.7381], ["O", 0.1985, 0.468, 0.866], ["O", 0.4918, 0.0559, 0.9099], ["O", 0.0506, 0.9892, 0.641], ["O", 0.432, 0.6646, 0.8576], ["O", 0.986, 0.489, 0.7318], ["O", 0.9511, 0.1122, 0.8061]]}, "structure_after_r2scan": {"lattice_angstrom": [[9.567, 5.524, 0.0], [-9.567, 5.524, 0.0], [0.0, 0.0, 46.473]], "sites_fractional": [["Ga", 0.0003, 0.4982, 0.6031], ["Ga", 0.1671, 0.8305, 0.6031], ["Ga", 0.0054, 0.9985, 0.6031], ["Ga", 0.1677, 0.3335, 0.602], ["Ga", 0.3318, 0.6666, 0.6034], ["Ga", 0.336, 0.1658, 0.6042], ["Ga", 0.4995, 0.4998, 0.6023], ["Ga", 0.6703, 0.8319, 0.6065], ["Ga", 0.5083, 0.005, 0.6053], ["Ga", 0.6693, 0.3369, 0.6027], ["Ga", 0.8366, 0.6691, 0.6034], ["Ga", 0.8386, 0.1681, 0.6051], ["N", 0.1665, 0.6649, 0.589], ["N", 0.3375, 0.9978, 0.5909], ["N", 0.1712, 0.168, 0.59], ["N", 0.3328, 0.5015, 0.5888], ["N", 0.5038, 0.8348, 0.592], ["N", 0.5007, 0.3338, 0.5894], ["N", 0.668, 0.6674, 0.5904], ["N", 0.8359, 0.9995, 0.5914], ["N", 0.6733, 0.1698, 0.5902], ["N", 0.8358, 0.5021, 0.5898], ["N", 0.0036, 0.8329, 0.5884], ["N", 0.0001, 0.3318, 0.5895], ["Ga", 0.1666, 0.6665, 0.5477], ["Ga", 0.334, 0.9995, 0.5485], ["Ga", 0.1676, 0.1668, 0.548], ["Ga", 0.3331, 0.5004, 0.5475], ["Ga", 0.5009, 0.8338, 0.549], ["Ga", 0.4998, 0.3333, 0.5478], ["Ga", 0.6671, 0.6674, 0.5483], ["Ga", 0.8334, 0.9998, 0.5488], ["Ga", 0.6678, 0.167, 0.5483], ["Ga", 0.8338, 0.5007, 0.5479], ["Ga", 0.0006, 0.8331, 0.5474], ["Ga", 0.9994, 0.3329, 0.5478], ["N", 0.0, 0.5, 0.5341], ["N", 0.1667, 0.8333, 0.5341], ["N", 0.0, 0.0, 0.5341], ["N", 0.1667, 0.3333, 0.5341], ["N", 0.3333, 0.6667, 0.5341], ["N", 0.3333, 0.1667, 0.5341], ["N", 0.5, 0.5, 0.5341], ["N", 0.6667, 0.8333, 0.5341], ["N", 0.5, 0.0, 0.5341], ["N", 0.6667, 0.3333, 0.5341], ["N", 0.8333, 0.6667, 0.5341], ["N", 0.8333, 0.1667, 0.5341], ["Ga", 0.0, 0.5, 0.492], ["Ga", 0.1667, 0.8333, 0.492], ["Ga", 0.0, 0.0, 0.492], ["Ga", 0.1667, 0.3333, 0.492], ["Ga", 0.3333, 0.6667, 0.492], ["Ga", 0.3333, 0.1667, 0.492], ["Ga", 0.5, 0.5, 0.492], ["Ga", 0.6667, 0.8333, 0.492], ["Ga", 0.5, 0.0, 0.492], ["Ga", 0.6667, 0.3333, 0.492], ["Ga", 0.8333, 0.6667, 0.492], ["Ga", 0.8333, 0.1667, 0.492], ["N", 0.1667, 0.6667, 0.4782], ["N", 0.3333, 1.0, 0.4782], ["N", 0.1667, 0.1667, 0.4782], ["N", 0.3333, 0.5, 0.4782], ["N", 0.5, 0.8333, 0.4782], ["N", 0.5, 0.3333, 0.4782], ["N", 0.6667, 0.6667, 0.4782], ["N", 0.8333, 1.0, 0.4782], ["N", 0.6667, 0.1667, 0.4782], ["N", 0.8333, 0.5, 0.4782], ["N", 0.0, 0.8333, 0.4782], ["N", 1.0, 0.3333, 0.4782], ["Ga", 0.1667, 0.6667, 0.4361], ["Ga", 0.3333, 1.0, 0.4361], ["Ga", 0.1667, 0.1667, 0.4361], ["Ga", 0.3333, 0.5, 0.4361], ["Ga", 0.5, 0.8333, 0.4361], ["Ga", 0.5, 0.3333, 0.4361], ["Ga", 0.6667, 0.6667, 0.4361], ["Ga", 0.8333, 1.0, 0.4361], ["Ga", 0.6667, 0.1667, 0.4361], ["Ga", 0.8333, 0.5, 0.4361], ["Ga", 0.0, 0.8333, 0.4361], ["Ga", 1.0, 0.3333, 0.4361], ["N", 0.0, 0.5, 0.4223], ["N", 0.1667, 0.8333, 0.4223], ["N", 0.0, 0.0, 0.4223], ["N", 0.1667, 0.3333, 0.4223], ["N", 0.3333, 0.6667, 0.4223], ["N", 0.3333, 0.1667, 0.4223], ["N", 0.5, 0.5, 0.4223], ["N", 0.6667, 0.8333, 0.4223], ["N", 0.5, 0.0, 0.4223], ["N", 0.6667, 0.3333, 0.4223], ["N", 0.8333, 0.6667, 0.4223], ["N", 0.8333, 0.1667, 0.4223], ["Ga", 0.0, 0.5, 0.3802], ["Ga", 0.1667, 0.8333, 0.3802], ["Ga", 0.0, 0.0, 0.3802], ["Ga", 0.1667, 0.3333, 0.3802], ["Ga", 0.3333, 0.6667, 0.3802], ["Ga", 0.3333, 0.1667, 0.3802], ["Ga", 0.5, 0.5, 0.3802], ["Ga", 0.6667, 0.8333, 0.3802], ["Ga", 0.5, 0.0, 0.3802], ["Ga", 0.6667, 0.3333, 0.3802], ["Ga", 0.8333, 0.6667, 0.3802], ["Ga", 0.8333, 0.1667, 0.3802], ["N", 0.1667, 0.6667, 0.3664], ["N", 0.3333, 1.0, 0.3664], ["N", 0.1667, 0.1667, 0.3664], ["N", 0.3333, 0.5, 0.3664], ["N", 0.5, 0.8333, 0.3664], ["N", 0.5, 0.3333, 0.3664], ["N", 0.6667, 0.6667, 0.3664], ["N", 0.8333, 1.0, 0.3664], ["N", 0.6667, 0.1667, 0.3664], ["N", 0.8333, 0.5, 0.3664], ["N", 0.0, 0.8333, 0.3664], ["N", 1.0, 0.3333, 0.3664], ["H", 0.3333, 1.0, 0.3445], ["H", 0.1667, 0.1667, 0.3445], ["H", 0.3333, 0.5, 0.3445], ["H", 0.5, 0.8333, 0.3445], ["H", 0.6667, 0.6667, 0.3445], ["H", 0.6667, 0.1667, 0.3445], ["H", 0.8333, 0.5, 0.3445], ["H", 0.0, 0.8333, 0.3445], ["H", 1.0, 0.3333, 0.3445], ["Ga", 0.9937, 0.4953, 0.0027], ["Ga", 0.1618, 0.8331, 0.0002], ["Ga", 0.0051, 0.0002, 0.9984], ["Ga", 0.1699, 0.333, 0.9987], ["Ga", 0.3323, 0.6653, 0.0018], ["Ga", 0.3302, 0.1676, 0.9991], ["Ga", 0.4965, 0.4996, 0.0003], ["Ga", 0.6595, 0.8346, 0.9984], ["Ga", 0.4997, 0.0018, 0.0004], ["Ga", 0.66, 0.3311, 0.003], ["Ga", 0.8276, 0.664, 0.0002], ["Ga", 0.8348, 0.1678, 1.0], ["N", 0.1623, 0.6663, 0.0136], ["N", 0.3296, 0.9992, 0.0129], ["N", 0.1654, 0.1657, 0.014], ["N", 0.3318, 0.4999, 0.0147], ["N", 0.4964, 0.8348, 0.0145], ["N", 0.4949, 0.3334, 0.0147], ["N", 0.6639, 0.6695, 0.013], ["N", 0.8337, 0.9975, 0.0116], ["N", 0.6678, 0.1671, 0.0145], ["N", 0.8289, 0.4988, 0.0147], ["N", 0.9952, 0.8295, 0.0136], ["N", 0.0031, 0.3336, 0.0138], ["Ga", 0.1665, 0.6672, 0.056], ["Ga", 0.333, 0.0003, 0.0554], ["Ga", 0.1667, 0.1667, 0.0556], ["Ga", 0.3328, 0.4993, 0.0561], ["Ga", 0.5, 0.8338, 0.0561], ["Ga", 0.4985, 0.3333, 0.0562], ["Ga", 0.6661, 0.6674, 0.0554], ["Ga", 0.8336, 0.9991, 0.0548], ["Ga", 0.6671, 0.1664, 0.0562], ["Ga", 0.8327, 0.5003, 0.0565], ["Ga", 0.9992, 0.8331, 0.0556], ["Ga", 0.0013, 0.3329, 0.0558], ["N", 0.0, 0.5, 0.0697], ["N", 0.1667, 0.8333, 0.0697], ["N", 0.0, 0.0, 0.0697], ["N", 0.1667, 0.3333, 0.0697], ["N", 0.3333, 0.6667, 0.0697], ["N", 0.3333, 0.1667, 0.0697], ["N", 0.5, 0.5, 0.0697], ["N", 0.6667, 0.8333, 0.0697], ["N", 0.5, 0.0, 0.0697], ["N", 0.6667, 0.3333, 0.0697], ["N", 0.8333, 0.6667, 0.0697], ["N", 0.8333, 0.1667, 0.0697], ["Ga", 0.0, 0.5, 0.1118], ["Ga", 0.1667, 0.8333, 0.1118], ["Ga", 0.0, 0.0, 0.1118], ["Ga", 0.1667, 0.3333, 0.1118], ["Ga", 0.3333, 0.6667, 0.1118], ["Ga", 0.3333, 0.1667, 0.1118], ["Ga", 0.5, 0.5, 0.1118], ["Ga", 0.6667, 0.8333, 0.1118], ["Ga", 0.5, 0.0, 0.1118], ["Ga", 0.6667, 0.3333, 0.1118], ["Ga", 0.8333, 0.6667, 0.1118], ["Ga", 0.8333, 0.1667, 0.1118], ["N", 0.1667, 0.6667, 0.1255], ["N", 0.3333, 1.0, 0.1255], ["N", 0.1667, 0.1667, 0.1255], ["N", 0.3333, 0.5, 0.1255], ["N", 0.5, 0.8333, 0.1255], ["N", 0.5, 0.3333, 0.1255], ["N", 0.6667, 0.6667, 0.1255], ["N", 0.8333, 1.0, 0.1255], ["N", 0.6667, 0.1667, 0.1255], ["N", 0.8333, 0.5, 0.1255], ["N", 0.0, 0.8333, 0.1255], ["N", 1.0, 0.3333, 0.1255], ["Ga", 0.1667, 0.6667, 0.1677], ["Ga", 0.3333, 1.0, 0.1677], ["Ga", 0.1667, 0.1667, 0.1677], ["Ga", 0.3333, 0.5, 0.1677], ["Ga", 0.5, 0.8333, 0.1677], ["Ga", 0.5, 0.3333, 0.1677], ["Ga", 0.6667, 0.6667, 0.1677], ["Ga", 0.8333, 1.0, 0.1677], ["Ga", 0.6667, 0.1667, 0.1677], ["Ga", 0.8333, 0.5, 0.1677], ["Ga", 0.0, 0.8333, 0.1677], ["Ga", 1.0, 0.3333, 0.1677], ["N", 0.0, 0.5, 0.1814], ["N", 0.1667, 0.8333, 0.1814], ["N", 0.0, 0.0, 0.1814], ["N", 0.1667, 0.3333, 0.1814], ["N", 0.3333, 0.6667, 0.1814], ["N", 0.3333, 0.1667, 0.1814], ["N", 0.5, 0.5, 0.1814], ["N", 0.6667, 0.8333, 0.1814], ["N", 0.5, 0.0, 0.1814], ["N", 0.6667, 0.3333, 0.1814], ["N", 0.8333, 0.6667, 0.1814], ["N", 0.8333, 0.1667, 0.1814], ["Ga", 0.0, 0.5, 0.2235], ["Ga", 0.1667, 0.8333, 0.2235], ["Ga", 0.0, 0.0, 0.2235], ["Ga", 0.1667, 0.3333, 0.2235], ["Ga", 0.3333, 0.6667, 0.2235], ["Ga", 0.3333, 0.1667, 0.2235], ["Ga", 0.5, 0.5, 0.2235], ["Ga", 0.6667, 0.8333, 0.2235], ["Ga", 0.5, 0.0, 0.2235], ["Ga", 0.6667, 0.3333, 0.2235], ["Ga", 0.8333, 0.6667, 0.2235], ["Ga", 0.8333, 0.1667, 0.2235], ["N", 0.1667, 0.6667, 0.2373], ["N", 0.3333, 1.0, 0.2373], ["N", 0.1667, 0.1667, 0.2373], ["N", 0.3333, 0.5, 0.2373], ["N", 0.5, 0.8333, 0.2373], ["N", 0.5, 0.3333, 0.2373], ["N", 0.6667, 0.6667, 0.2373], ["N", 0.8333, 1.0, 0.2373], ["N", 0.6667, 0.1667, 0.2373], ["N", 0.8333, 0.5, 0.2373], ["N", 0.0, 0.8333, 0.2373], ["N", 1.0, 0.3333, 0.2373], ["H", 0.3333, 1.0, 0.2593], ["H", 0.1667, 0.1667, 0.2593], ["H", 0.3333, 0.5, 0.2593], ["H", 0.5, 0.8333, 0.2593], ["H", 0.6667, 0.6667, 0.2593], ["H", 0.6667, 0.1667, 0.2593], ["H", 0.8333, 0.5, 0.2593], ["H", 0.0, 0.8333, 0.2593], ["H", 1.0, 0.3333, 0.2593], ["Ti", 0.3266, 0.3393, 0.9333], ["O", 0.4474, 0.7884, 0.7418], ["O", 0.8949, 0.8781, 0.6906], ["O", 0.6611, 0.6055, 0.6856], ["Ti", 0.5099, 0.6511, 0.9361], ["O", 0.4623, 0.5014, 0.6406], ["O", 0.5326, 0.5019, 0.7406], ["O", 0.9706, 0.2827, 0.7641], ["Ti", 0.5653, 0.943, 0.9319], ["Ti", 0.5237, 0.2081, 0.6617], ["Ti", 0.3444, 0.4903, 0.8334], ["O", 0.1869, 0.0406, 0.7423], ["O", 0.6949, 0.7793, 0.7301], ["Si", 0.948, 0.0285, 0.8372], ["Ti", 0.2381, 0.9014, 0.7201], ["O", 0.3422, 0.0878, 0.8544], ["O", 0.8365, 0.6154, 0.7327], ["O", 0.8591, 0.1871, 0.9618], ["Ti", 0.6992, 0.0849, 0.6726], ["O", 0.225, 0.4789, 0.8061], ["O", 0.6943, 0.8966, 0.7808], ["O", 0.737, 0.0381, 0.9161], ["O", 0.7591, 0.6902, 0.7864], ["O", 0.4841, 0.3139, 0.9156], ["Ti", 0.3173, 0.6487, 0.8849], ["O", 0.2733, 0.1058, 0.7994], ["O", 0.2083, 0.2404, 0.9043], ["O", 0.49, 0.512, 0.9609], ["O", 0.8601, 0.175, 0.6459], ["O", 0.5173, 0.0284, 0.9613], ["O", 0.6742, 0.6909, 0.9186], ["O", 0.3672, 0.5164, 0.9143], ["Ti", 0.3299, 0.656, 0.7158], ["O", 0.4156, 0.0144, 0.7313], ["O", 0.2987, 0.2997, 0.838], ["O", 0.7346, 0.0923, 0.7478], ["O", 0.0052, 0.4897, 0.6428], ["O", 0.9869, 0.2863, 0.9118], ["O", 0.1483, 0.6086, 0.9115], ["Ti", 0.0952, 0.2811, 0.8832], ["O", 0.5051, 0.2995, 0.6972], ["Ti", 0.7067, 0.6404, 0.749], ["Ti", 0.0436, 0.0273, 0.7115], ["Ti", 0.8544, 0.298, 0.7342], ["O", 0.6667, 0.9403, 0.6974], ["O", 0.6502, 0.3402, 0.9632], ["O", 0.2162, 0.9783, 0.914], ["Ti", 0.6806, 0.7637, 0.8083], ["O", 0.092, 0.0243, 0.8407], ["O", 0.2988, 0.6463, 0.643], ["O", 0.2191, 0.2683, 0.7671], ["Ti", 0.1661, 0.3952, 0.771], ["O", 0.4572, 0.6469, 0.692], ["O", 0.7066, 0.3145, 0.7429], ["Ti", 0.0253, 0.2995, 0.6721], ["O", 0.7557, 0.2809, 0.9219], ["O", 0.3114, 0.6516, 0.9622], ["O", 0.4598, 0.777, 0.9136], ["Ti", 0.5316, 0.2059, 0.7288], ["O", 0.3675, 0.1579, 0.6426], ["Si", 0.982, 0.6277, 0.7233], ["Ti", 0.003, 0.8324, 0.6612], ["O", 0.4376, 0.2385, 0.7566], ["O", 0.1431, 0.8086, 0.9583], ["O", 0.6808, 0.8368, 0.6465], ["O", 0.0674, 0.9986, 0.9617], ["O", 0.3225, 0.3858, 0.6907], ["O", 0.0043, 0.6595, 0.6889], ["O", 0.6057, 0.1496, 0.6932], ["Ti", 0.3309, 0.9774, 0.8847], ["O", 0.9609, 0.1379, 0.8621], ["O", 0.1456, 0.792, 0.6427], ["O", 0.9542, 0.8177, 0.9202], ["O", 0.8062, 0.8753, 0.8368], ["O", 0.161, 0.3415, 0.642], ["O", 0.2445, 0.5189, 0.7436], ["Ti", 0.5005, 0.4674, 0.7022], ["O", 0.6059, 0.8283, 0.9599], ["O", 0.5143, 0.6017, 0.8143], ["O", 0.1529, 0.9546, 0.6927], ["O", 0.941, 0.0182, 0.7444], ["Si", 0.097, 0.9105, 0.9382], ["O", 0.2992, 0.8094, 0.8751], ["Ti", 0.1571, 0.6431, 0.9466], ["O", 0.3611, 0.1855, 0.9599], ["Si", 0.8081, 0.6802, 0.9271], ["O", 0.865, 0.2475, 0.6964], ["O", 0.8133, 0.6324, 0.9607], ["O", 0.1532, 0.4876, 0.6858], ["Si", 0.8409, 0.1953, 0.9279], ["O", 0.5584, 0.0497, 0.6446], ["Ti", 0.3247, 0.4972, 0.6607], ["Ti", 0.1329, 0.6357, 0.6635], ["O", 0.8081, 0.547, 0.9116], ["O", 0.9807, 0.5009, 0.9615], ["Ti", 0.8733, 0.0804, 0.7712], ["O", 0.661, 0.3394, 0.6422], ["O", 0.0588, 0.1763, 0.6928], ["O", 0.1076, 0.7554, 0.7414], ["O", 0.2066, 0.328, 0.9608], ["Si", 0.2766, 0.1586, 0.7668], ["Ti", 0.8093, 0.443, 0.941], ["Ti", 0.5041, 0.1974, 0.9364], ["O", 0.859, 0.6994, 0.642], ["Si", 0.2555, 0.1352, 0.833], ["O", 0.272, 0.7665, 0.6977], ["Ti", 0.6945, 0.7825, 0.6824], ["Ti", 0.6299, 0.8994, 0.7392], ["O", 0.1977, 0.4567, 0.8671], ["O", 0.4876, 0.05, 0.909], ["O", 0.0421, 0.9823, 0.6406], ["O", 0.4256, 0.6592, 0.8572], ["O", 0.9784, 0.4841, 0.731], ["O", 0.9515, 0.0995, 0.8064]]}, "definitions": "The barrier for holes is the channel's valence edge less the insulator's, and that for electrons is the insulator's conduction edge less the channel's. By our own rule, the glass's valence edge passes over one filled level for every 20 anions, which in oxides usually puts it 0.2 to 0.7 eV under the highest, and with nitrogen can put it further. Its conduction edge passes over up to as many empty levels that are spread over fewer than ten atoms.", "notes_on_the_results": {"known_limit": "Against 12 measured cases on GaN and SiC, ten of this method's conduction edges were within about 0.8 eV, as often high as low. MgO's was about 3 eV too low, and that of an oxide of Al and Ti 1.5 eV too high. So a change in the barrier for electrons between insulators was no better than predicting none. "}, "run_times": ["r²SCAN and HSE06 on the channel's crystal (4 atoms): 11 s on 16 vCPUs (Intel Xeon).", "melt, quench and vibrations of the glass with PET-MAD, 6 runs (105 atoms): 2,420 to 3,205 s each on 4 vCPUs (AMD EPYC).", "r²SCAN relaxation of the glass in the DFT code, 6 runs (105 atoms): 201 to 1,240 s each on 16 vCPUs (AMD EPYC, Intel Xeon).", "levels of the glass in the DFT code, once with HSE06 and twice with dielectric-dependent PBE0, 6 runs (105 atoms): 332 to 901 s each on 16 vCPUs (AMD EPYC, Intel Xeon).", "melt and quench of the insulator on the channel with PET-MAD, 10 runs (282 atoms): 708 to 1,618 s each on 16 vCPUs (AMD EPYC, Intel Xeon).", "r²SCAN relaxation of the stack in the DFT code, 10 runs (372 atoms): 332 to 1,210 s each on 16 vCPUs (AMD EPYC, Intel Xeon)."]}